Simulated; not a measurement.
{"formula": "BaNi6B4", "space_group": "P-3m1", "property": "vacancy", "of": {"defect": "B vacancy", "charge": 0}, "method": {"name": "r²SCAN supercell, relaxed in a fixed cell", "program": "dft", "known_error": "In 25 pure metals the vacancy's energy was 0.3 eV from the measured one on average and up to 1.1 eV off; no alloy or metallic compound was checked, and of magnetic compounds only two oxides, whose O vacancies were 0.3 and 0.9 eV too high."}, "notes": ["An element's sites are numbered in the order in which the structure lists them."], "values": {"formation_energy_with_its_atom_put_in_its_element_eV": null, "element_as": null, "change_of_net_moment_muB": null}, "structure": {"cell": {"a": 5.73, "c": 4.761}, "sites": [["Ba", "1a", 0, 0, 0], ["Ni", "6i", 0.4767, 0.5233, 0.2536], ["B", "2d", "1/3", "2/3", 0.5708], ["B", "2d", "1/3", "2/3", 0.932]], "relaxed_in": "r²SCAN", "starting_structure": "a guess, made by putting other elements into another crystal's structure, and relaxing or resizing it with learned potentials"}, "ground_state": {"method": "r²SCAN", "program": "dft", "energy_above_hull_meV_per_atom": 59, "magnetic_order": "none"}, "notes_on_the_results": {"notes": ["Its energy isn't settled. The crystal itself has a lower form, into which the defect lets it relax. With the atom put back, the supercell of 66 atoms relaxes to 39 meV per atom under the crystal, or 2.57 eV in all. There Ba has moved furthest, by 1.21 Å, and to within 0.1 Å the space group is P-62m. In a supercell of 66 atoms that repeats every 9.5 Å, the calculation gave 4.74 eV for the vacancy on B2, against α-rhombohedral B (space group R-3m). The vacancy is set against the supercell relaxed without it, which lies 2.57 eV under the undistorted crystal. A lone vacancy's energy in this crystal may be very different, so nothing here counts as a value. A learned potential (PET-OMat) finds the crystal itself ready to distort, as DFT does, so DFT started from the undistorted crystal. Other minima weren't looked for, and one may be lower."]}, "run_times": {"this_property": ["The learned potential PET-OMat, relaxations of a supercell with a vacancy (65 atoms, 2 defect positions): 57 s on 16 vCPUs (Intel Xeon).", "r²SCAN relaxation in a fixed cell, 3 runs (3×3×3 k-mesh): from 42 s (65 atoms, 7 steps) to 2.5 min (66 atoms, 14 steps) on 16 vCPUs, summing to 4.1 min.", "r²SCAN single point, 8 runs: from 17 s (11 atoms, 1,296 k-points) to 3.8 min (66 atoms, 6×6×6 k-mesh) on 16 vCPUs, summing to 17 min.", "r²SCAN single point (11 atoms, 162 k-points): 6 s on 4 vCPUs (AMD EPYC).", "Together these used 5.9 vCPU-hours.", "Its runs, timed or not, include those on the perfect crystal, but not any shared ones behind its element's energy."]}}